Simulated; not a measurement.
{"formula": "LaScMg2", "space_group": "P4/mmm", "property": "magnetic ordering temperature, exchange couplings and magnons", "method": {"name": "r²SCAN linear response, with a classical Monte Carlo", "program": "The DFT code and UppASD 6.0.2"}, "notes": ["The spins are turned slightly, with all the electrons free to relax, and the energy is mapped on E = −Σ J e·e over pairs of unit vectors, so a positive J favours parallel spins.", "The model leaves out anisotropy, which can hold a collinear order against a small gain.", "The Curie–Weiss temperature is much rougher than an ordering temperature, and can have the wrong sign where couplings compete.", "A coupling's neighbours are the number of such pairs that an atom of its first site has, on average."], "caution": "Some of these results are doubtful; see the notes after them.", "structure": {"cell": {"a": 3.656, "c": 8.156}, "sites": [["La", "1a", 0, 0, 0], ["Sc", "1b", 0, 0, 0.5], ["Mg", "2h", 0.5, 0.5, 0.2857]], "relaxed_in": "r²SCAN", "starting_structure": "a calculated one from the Alexandria database"}, "values": {"curie_temperature_K": null, "mean_field_temperature_K": null, "curie_weiss_temperature_K": 12, "model_keeps_the_order": false, "magnon_bandwidth_meV": null, "mean_spins_with_what_they_induce_μB": {"La": 0.34, "Sc": 0.32}, "chief_couplings": [{"pair": "La–La", "distance_Å": 3.66, "neighbours": 4, "spins": "parallel", "J_meV": 4.47}, {"pair": "La–La", "distance_Å": 5.17, "neighbours": 4, "spins": "parallel", "J_meV": -2.83}, {"pair": "La–La", "distance_Å": 7.31, "neighbours": 4, "spins": "parallel", "J_meV": 0.74}, {"pair": "Sc–Sc", "distance_Å": 3.66, "neighbours": 4, "spins": "parallel", "J_meV": 0.34}, {"pair": "La–Sc", "distance_Å": 4.08, "neighbours": 2, "spins": "opposed", "J_meV": 1.71}, {"pair": "La–Sc", "distance_Å": 5.48, "neighbours": 8, "spins": "opposed", "J_meV": -1.17}, {"pair": "La–Sc", "distance_Å": 6.59, "neighbours": 8, "spins": "opposed", "J_meV": -0.41}]}, "ground_state": {"method": "r²SCAN", "program": "dft", "energy_above_hull_meV_per_atom": 54, "magnetic_order": "ferrimagnetic"}, "notes_on_the_results": {"notes": ["No d or f shell in it has a moment of over 0.25 μB, so the model takes the atoms with the largest moments for its spins. Such moments needn't act as rigid spins, so its temperatures may be far off.", "In this calculation it is a metal.", "All of one atom's couplings add up to: La +17.6, Sc +11.8 meV. In such a sum each counts as positive where it favours this order. The model fades them out between 12 and 24 Å, and each sum is of the faded ones, though the chief couplings are given whole. In the model, parallel spins lie 5.8 meV per spin above this order, with the structure held.", "Cooled in UppASD, the model ends in another collinear order, 1.2 meV per spin below this order. That gain is 14.4% of the cooled state's energy. In that state the La–La pairs at 5.17 Å that are parallel in this order have a mean cosine of −1.00, and the La–Sc pairs at 5.48 Å that are opposed in this order have a mean cosine of 0.00.", "In a classical Monte Carlo (UppASD) the cooled state orders at 49 K, against 70 K in mean field. Since that state isn't the collinear order that was calculated, neither of its temperatures is given as a value. Couplings from small turns may not hold so far from the calculated order, so they suggest only that turning some spins would lower it. Moments this small change their size as they turn, which the model leaves out, so the temperatures may be wrong by a factor of two or more. In a ferrimagnet the Curie–Weiss temperature describes only the susceptibility far above the transition, and says little about the transition itself.", "The response is on a k-mesh of 1,000 points, with a smearing of 0.1 eV.", "A metal's distant couplings converge slowly. In our test on 142 metals of up to 16 atoms, by the force theorem, a k-mesh 1.5 times as fine, with the couplings faded out by 36 Å, changed the mean-field temperature by a median 1%. It changed those stiffnesses and magnon speeds that we would give as values by a median 3%, and one in ten by over 14%, and it reversed the order's stability against small turns in 9 of the metals.", "The remaining notes are on the crystal's structure and ground state.", "Another structure of this formula, one built by analogy in space group Fm-3m, lies 8 meV per atom below the crystal.", "DFT often gives a metal weak moments that the real one lacks, so this one's may not be real."]}, "run_times": {"this_property": ["r²SCAN single point (4 atoms, 128 k-points, spin-polarised, light settings): 13 s on 4 vCPUs (Intel Xeon).", "r²SCAN single point with exchange couplings (4 atoms, 1,000 k-points, spin-polarised): 4.5 min on 8 vCPUs (Intel Xeon).", "UppASD, classical Heisenberg Monte Carlo temperature scan with the model's ground state (2 spins and 1,058 couplings per cell, supercells of some thousands of spins): 8.8 min on 2 vCPUs (AMD EPYC).", "Together these used 55 vCPU-minutes."]}}